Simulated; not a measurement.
{"formula": "Eu2CdAs2", "space_group": "Cmc2_1", "property": "band gap", "method": {"name": "HSE06, without phonons or spin–orbit coupling", "program": "our DFT code", "known_error": "In our tests on three rock-salt chalcogenides of divalent europium, HSE06's gap was 1 to 1.5 eV narrower than the measured one, and we have no test on its other compounds."}, "notes": ["The least direct gap is taken within one spin.", "With divalent europium this gap depends on the code: VASP's is usually about 0.3 eV narrower than our DFT code's.", "HSE06 with spin–orbit coupling isn't set up here for magnets.", "Coordinates of k are in the reciprocal axes of the conventional cell.", "The remaining notes are on the crystal's structure and ground state.", "r²SCAN can make the volume of a compound of divalent Eu 5% too small."], "caution": "The crystal's structure or ground state is in some doubt; see the notes after the results.", "structure": {"cell": {"a": 4.386, "b": 16.641, "c": 7.298}, "sites": [["Eu", "4a", 0, 0.0332, 0], ["Eu", "4a", 0, 0.2008, 0.341], ["Cd", "4a", 0, 0.4016, 0.1616], ["As", "4a", 0, 0.1787, 0.7628], ["As", "4a", 0, 0.4361, 0.7906]], "relaxed_in": "r²SCAN+rVV10", "starting_structure": "a measured one from the Crystallography Open Database"}, "values": {"band_gap_eV": 0.49, "gap_type": "indirect", "valence_top_at": "Γ", "conduction_bottom_at": "zone-boundary point k = (0, 1, 0)", "least_direct_gap_eV": 0.76, "least_direct_gap_at": "Γ", "band_gap_with_spin_orbit_eV": null}, "ground_state": {"method": "r²SCAN+rVV10", "program": "our DFT code", "energy_above_hull_meV_per_atom": 0, "band_gap_eV": 0.0, "magnetic_order": "ferromagnetic"}, "notes_on_the_results": {"notes": ["Both edges belong to the majority spin.", "The remaining notes are on the crystal's structure and ground state.", "Its volume ends 5% smaller than in the measured structure from which it began, which is beyond the usual error.", "r²SCAN puts europium's filled 4f states too high, which often closes a gap, and then makes its magnetic order unreliable. In that functional the crystal's electrons nearly fill whole bands, so the real one may well be a semiconductor.", "r²SCAN+rVV10 can choose the wrong magnetic order in a metal."]}, "run_times": {"this_property": ["Our DFT code, HSE06 single point with band energies, 2 runs (10 atoms, 72 k-points, spin-polarised): 2.5 min (bands at 10 k-points) and 3.6 min (bands at 4 k-points) on 16 vCPUs (AMD EPYC).", "Our DFT code, PBEsol+U single point, 2 runs (10 atoms, 12 k-points, spin-polarised): 11 to 14 s each on 4 vCPUs (AMD EPYC).", "Our DFT code, PBEsol+U search for the lowest filling of the orbitals (10 atoms, 12 k-points, spin-polarised, light settings): 51 s on 4 vCPUs (AMD EPYC).", "Our DFT code, HSE06 single point with band energies (10 atoms, 72 k-points, bands at 10 k-points, spin-polarised): 11 min on 32 vCPUs (AMD EPYC).", "Together these used 7.4 vCPU-hours."]}}